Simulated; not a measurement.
{"material": "amorphous Si₀.₅Ti₀.₅O₁.₇₁N₀.₁₉ on 4H-SiC", "family": "amorphous insulators on GaN and silicon carbide", "design": {"channel": "4H-SiC", "host": "Ti", "guest": "Si", "share": 0.5, "nitrogen": 0.1}, "what": "one cell of amorphous Si₀.₅Ti₀.₅O₁.₇₁N₀.₁₉", "formula": "Ti19N8O64Si19", "method": "Quenched from the melt with the learned potential PET-MAD, which also gave the vibrations, and relaxed with its cell in r²SCAN (our DFT code). The gap with vibrations is from one snapshot, so its difference from the gap at rest is noisy. A gap is at Γ. It passes over one filled level for every 20 anions, and up to as many empty ones that are spread over fewer than ten atoms. The optical permittivity is from r²SCAN in VASP.", "check_against_measurements": {"summary": "Barriers for holes were compared with 18 photoemission values from three groups, mostly of simple oxides on GaN. A change of insulator within one group's values was 0.63 eV off, against 1.03 eV for predicting no change, but among the metal oxides alone it was hardly better than predicting no change. Barriers for electrons failed the same check (1.6 eV off, no better than no change), and oxynitrides, the interface's own dipole and the other properties are unchecked.", "properties": {"barrier for holes": {"bar": "missed, with an error in a change of 0.63 eV, where 0.5 was allowed and predicting no change gives 1.03", "least_change_taken_as_resolved": "0.65 eV"}}, "failed": {"barrier for electrons": "an error in a change of 1.63 eV, against a bar of 0.50 and 1.60 for predicting no change"}}, "known_limit": "Against 12 measured cases on GaN and SiC, ten of this method's conduction edges were within about 0.8 eV, as often high as low. MgO's was about 3 eV too low, and that of an oxide of Al and Ti 1.5 eV too high. So a change in the barrier for electrons between insulators was no better than predicting none.", "caveats": ["By our own rule, a cell is partly crystallised if its cations' strongest Bragg peak is over half a perfect crystal's. Glassy ones have 0.15 to 0.4 of it, and some lie between.", "The hybrid's gaps of these glasses can miss those of real films by about 2 eV either way. Silica's is 9.9 eV against a measured 8.9 (Afanas'ev and Stesmans, 2000), and MgO's barriers on GaN are 2.3 eV for holes and 0.1 for electrons, against a measured 1.2 and 2.8 (Supardan and colleagues, 2019)."], "quench_ps": 14.4, "partly_crystallised": false, "density_g_cm3": 2.57, "optical_permittivity_zz": 3.256, "gap_ev": {"r2scan": 3.123, "hse06": 4.214, "dielectric_dependent_pbe0": 5.496, "dielectric_dependent_pbe0_with_vibrations": 5.098}, "cations": {"Si": {"anions_around": 4.0, "median_bond_angstrom": 1.629}, "Ti": {"anions_around": 4.474, "median_bond_angstrom": 1.846}}, "largest_force_left_ev_angstrom": 0.05, "structure_from_learned_potential": {"lattice_angstrom": [[11.867, 0.0, 0.0], [0.0, 11.867, 0.0], [0.0, 0.0, 11.867]], "sites_fractional": [["O", 0.3765, 0.3769, 0.1539], ["O", 0.7577, 0.5032, 0.0316], ["O", 0.4667, 0.9088, 0.9227], ["O", 0.3404, 0.6393, 0.583], ["O", 0.9648, 0.7623, 0.3421], ["Si", 0.9567, 0.0603, 0.239], ["O", 0.8142, 0.5789, 0.3264], ["O", 0.1542, 0.0161, 0.649], ["O", 0.9067, 0.7976, 0.7787], ["Ti", 0.2412, 0.384, 0.0881], ["N", 0.6698, 0.8414, 0.7828], ["Si", 0.7051, 0.761, 0.0504], ["O", 0.8759, 0.0602, 0.3495], ["O", 0.498, 0.5686, 0.216], ["Ti", 0.8312, 0.2735, 0.1569], ["O", 0.5888, 0.5827, 0.6527], ["Si", 0.8935, 0.5014, 0.06], ["Ti", 0.6002, 0.9023, 0.4175], ["Si", 0.7536, 0.1287, 0.3648], ["Ti", 0.3773, 0.4856, 0.2664], ["Si", 0.9354, 0.7228, 0.9651], ["O", 0.9873, 0.8442, 0.0007], ["O", 0.2468, 0.2328, 0.6283], ["Si", 0.1686, 0.9669, 0.3556], ["O", 0.2775, 0.9155, 0.7948], ["O", 0.7814, 0.6392, 0.7214], ["O", 0.7013, 0.4463, 0.7978], ["O", 0.1647, 0.4056, 0.7865], ["O", 0.1854, 0.2411, 0.0787], ["O", 0.2894, 0.8527, 0.5767], ["O", 0.8466, 0.2018, 0.743], ["Si", 0.3646, 0.7856, 0.2898], ["O", 0.3871, 0.397, 0.3874], ["O", 0.0096, 0.1754, 0.5472], ["N", 0.7932, 0.7208, 0.9422], ["O", 0.1938, 0.1813, 0.8729], ["Ti", 0.6143, 0.9357, 0.8971], ["Ti", 0.15, 0.1314, 0.552], ["Ti", 0.056, 0.4976, 0.8524], ["O", 0.1679, 0.5107, 0.0025], ["O", 0.4511, 0.2219, 0.5254], ["O", 0.0334, 0.5373, 0.3345], ["O", 0.5892, 0.6884, 0.0462], ["O", 0.1389, 0.6934, 0.1719], ["O", 0.4686, 0.8329, 0.3607], ["Ti", 0.8668, 0.1428, 0.6035], ["O", 0.9045, 0.9757, 0.1456], ["Si", 0.2763, 0.9556, 0.6659], ["O", 0.0856, 0.908, 0.449], ["O", 0.767, 0.7528, 0.1694], ["O", 0.5412, 0.4192, 0.9657], ["N", 0.9039, 0.4236, 0.1777], ["O", 0.2206, 0.4851, 0.2255], ["Ti", 0.1575, 0.6162, 0.2958], ["Si", 0.949, 0.9775, 0.0156], ["N", 0.7611, 0.1956, 0.4973], ["Ti", 0.7485, 0.3508, 0.4662], ["Ti", 0.6895, 0.4037, 0.9415], ["Si", 0.4759, 0.654, 0.1112], ["O", 0.8829, 0.3871, 0.4018], ["O", 0.3186, 0.6551, 0.3228], ["O", 0.9463, 0.6297, 0.0736], ["Ti", 0.8146, 0.7295, 0.3117], ["Ti", 0.3175, 0.9045, 0.9393], ["O", 0.2531, 0.769, 0.9759], ["Ti", 0.4419, 0.554, 0.6621], ["O", 0.4121, 0.528, 0.8096], ["N", 0.852, 0.0333, 0.929], ["O", 0.9925, 0.5399, 0.7194], ["Ti", 0.0032, 0.6928, 0.7088], ["Si", 0.7785, 0.7522, 0.8014], ["O", 0.3978, 0.5806, 0.0226], ["O", 0.9489, 0.4411, 0.9478], ["Si", 0.7104, 0.5269, 0.6865], ["O", 0.6545, 0.0347, 0.3559], ["O", 0.219, 0.0744, 0.425], ["O", 0.8241, 0.9983, 0.6192], ["Si", 0.3802, 0.1859, 0.6363], ["Si", 0.4227, 0.477, 0.9348], ["Ti", 0.7793, 0.1456, 0.8709], ["Si", 0.1773, 0.1263, 0.9994], ["Si", 0.0323, 0.7832, 0.4574], ["Si", 0.2372, 0.7258, 0.5753], ["O", 0.086, 0.0201, 0.261], ["O", 0.6716, 0.8921, 0.0304], ["O", 0.4083, 0.2457, 0.7553], ["O", 0.7162, 0.7983, 0.4005], ["Si", 0.4733, 0.3514, 0.4834], ["O", 0.6474, 0.0654, 0.8073], ["N", 0.5853, 0.9336, 0.5647], ["Ti", 0.1515, 0.665, 0.0173], ["O", 0.2763, 0.0333, 0.0161], ["N", 0.0458, 0.6622, 0.889], ["O", 0.4374, 0.4217, 0.5954], ["O", 0.7589, 0.4474, 0.5887], ["Si", 0.9108, 0.4815, 0.3092], ["O", 0.3736, 0.0495, 0.6417], ["O", 0.1534, 0.7046, 0.4601], ["O", 0.327, 0.3747, 0.9419], ["O", 0.4075, 0.7646, 0.1582], ["Ti", 0.2645, 0.2951, 0.8059], ["O", 0.0616, 0.0568, 0.0068], ["O", 0.2591, 0.8769, 0.3023], ["Ti", 0.6822, 0.9637, 0.671], ["O", 0.1539, 0.7156, 0.6816], ["O", 0.963, 0.7468, 0.5659], ["O", 0.7555, 0.2649, 0.9893], ["O", 0.9533, 0.1837, 0.1798], ["O", 0.5972, 0.3746, 0.4373], ["N", 0.7436, 0.2369, 0.2708]]}, "structure_after_r2scan": {"lattice_angstrom": [[12.129, -0.033, 0.088], [-0.033, 11.548, -0.239], [0.088, -0.239, 11.901]], "sites_fractional": [["O", 0.3823, 0.3818, 0.1514], ["O", 0.759, 0.51, 0.0306], ["O", 0.465, 0.892, 0.923], ["O", 0.3322, 0.6282, 0.5823], ["O", 0.958, 0.7698, 0.3455], ["Si", 0.9601, 0.059, 0.2398], ["O", 0.8132, 0.5835, 0.324], ["O", 0.1554, 0.0164, 0.6557], ["O", 0.9094, 0.7988, 0.78], ["Ti", 0.248, 0.3855, 0.0902], ["N", 0.6746, 0.8424, 0.7861], ["Si", 0.7075, 0.7665, 0.0532], ["O", 0.8775, 0.054, 0.3484], ["O", 0.4987, 0.5755, 0.218], ["Ti", 0.8343, 0.2657, 0.1548], ["O", 0.586, 0.5947, 0.6657], ["Si", 0.8918, 0.4997, 0.0577], ["Ti", 0.597, 0.9033, 0.4253], ["Si", 0.7583, 0.1238, 0.3648], ["Ti", 0.3808, 0.4904, 0.2692], ["Si", 0.9354, 0.7206, 0.963], ["O", 0.9937, 0.8443, 0.9929], ["O", 0.2482, 0.2363, 0.6291], ["Si", 0.1657, 0.9696, 0.3582], ["O", 0.2824, 0.9078, 0.7906], ["O", 0.7841, 0.6389, 0.7207], ["O", 0.6997, 0.4481, 0.7977], ["O", 0.1679, 0.4077, 0.788], ["O", 0.1926, 0.2393, 0.0808], ["O", 0.2829, 0.846, 0.5729], ["O", 0.8386, 0.2099, 0.7454], ["Si", 0.3645, 0.7914, 0.2934], ["O", 0.3913, 0.4, 0.3874], ["O", 0.0077, 0.1776, 0.5584], ["N", 0.7962, 0.725, 0.944], ["O", 0.2013, 0.1787, 0.8707], ["Ti", 0.6077, 0.9339, 0.9007], ["Ti", 0.1459, 0.1328, 0.561], ["Ti", 0.0447, 0.4892, 0.8398], ["O", 0.1706, 0.5083, 0.0136], ["O", 0.445, 0.2172, 0.516], ["O", 0.0299, 0.5409, 0.3262], ["O", 0.593, 0.6922, 0.0503], ["O", 0.1392, 0.6945, 0.1749], ["O", 0.465, 0.8389, 0.3682], ["Ti", 0.8651, 0.1468, 0.6061], ["O", 0.9095, 0.9767, 0.1402], ["Si", 0.2742, 0.9527, 0.6652], ["O", 0.0866, 0.9095, 0.4528], ["O", 0.7663, 0.7631, 0.1722], ["O", 0.5426, 0.4191, 0.9617], ["N", 0.8982, 0.4225, 0.1739], ["O", 0.2241, 0.4803, 0.2313], ["Ti", 0.1581, 0.6144, 0.2944], ["Si", 0.9555, 0.9807, 0.011], ["N", 0.7652, 0.1969, 0.4972], ["Ti", 0.7464, 0.3513, 0.458], ["Ti", 0.6891, 0.4074, 0.9412], ["Si", 0.4797, 0.6597, 0.1138], ["O", 0.8815, 0.392, 0.4002], ["O", 0.318, 0.6589, 0.3223], ["O", 0.9466, 0.6314, 0.0723], ["Ti", 0.8108, 0.7374, 0.3142], ["Ti", 0.3176, 0.8935, 0.9346], ["O", 0.2498, 0.7586, 0.9739], ["Ti", 0.4419, 0.5572, 0.6631], ["O", 0.4117, 0.5248, 0.8084], ["N", 0.8614, 0.0393, 0.9276], ["O", 0.9839, 0.5274, 0.7099], ["Ti", 0.9975, 0.6863, 0.7041], ["Si", 0.783, 0.7552, 0.8045], ["O", 0.4043, 0.5846, 0.023], ["O", 0.9454, 0.4341, 0.9448], ["Si", 0.7032, 0.53, 0.6885], ["O", 0.6584, 0.0302, 0.3588], ["O", 0.2128, 0.0823, 0.4292], ["O", 0.8227, 0.9986, 0.6188], ["Si", 0.3783, 0.186, 0.6296], ["Si", 0.4262, 0.477, 0.933], ["Ti", 0.7813, 0.147, 0.8741], ["Si", 0.1829, 0.1245, 0.9953], ["Si", 0.0299, 0.7827, 0.4576], ["Si", 0.2308, 0.7163, 0.5732], ["O", 0.0847, 0.0159, 0.2633], ["O", 0.6714, 0.8995, 0.0296], ["O", 0.4092, 0.2498, 0.7485], ["O", 0.7098, 0.7958, 0.4097], ["Si", 0.4767, 0.3471, 0.4754], ["O", 0.6482, 0.0663, 0.8181], ["N", 0.5856, 0.9413, 0.5738], ["Ti", 0.1442, 0.6609, 0.0192], ["O", 0.2769, 0.0273, 0.0115], ["N", 0.0407, 0.6513, 0.8849], ["O", 0.4547, 0.4221, 0.5924], ["O", 0.7439, 0.4493, 0.5838], ["Si", 0.9086, 0.484, 0.3062], ["O", 0.3695, 0.0468, 0.6367], ["O", 0.1482, 0.6995, 0.4573], ["O", 0.3309, 0.3746, 0.9414], ["O", 0.4097, 0.7726, 0.1618], ["Ti", 0.2681, 0.2971, 0.8052], ["O", 0.0665, 0.0596, 0.0037], ["O", 0.2597, 0.8821, 0.3053], ["Ti", 0.6853, 0.9661, 0.6769], ["O", 0.146, 0.707, 0.6777], ["O", 0.9618, 0.7436, 0.5648], ["O", 0.754, 0.2677, 0.9912], ["O", 0.9589, 0.1865, 0.1872], ["O", 0.5977, 0.3606, 0.4241], ["N", 0.7495, 0.2312, 0.2704]]}, "run_times": ["r²SCAN and HSE06 on the channel's crystal in our DFT code (8 atoms): 8 s on 16 vCPUs (Intel Xeon).", "melt, quench and vibrations of the glass with PET-MAD, 6 runs (110 atoms): 1,489 to 2,947 s each on 4 vCPUs (AMD EPYC).", "r²SCAN relaxation of the glass in our DFT code, 6 runs (110 atoms): 223 to 643 s each on 16 vCPUs (Intel Xeon).", "levels of the glass in our DFT code, once with HSE06 and twice with dielectric-dependent PBE0, 6 runs (110 atoms): 568 to 1,059 s each on 16 vCPUs (Intel Xeon).", "melt and quench of the insulator on the channel with PET-MAD, 10 runs (284 atoms): 925 to 2,142 s each on 16 vCPUs (AMD EPYC, Intel Xeon).", "r²SCAN relaxation of the stack in our DFT code, 10 runs (380 atoms): 222 to 560 s each on 16 vCPUs (Intel Xeon)."]}